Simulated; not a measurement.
{"formula": "KLaSe4", "space_group": "P4/nbm", "property": "orbital make-up of the electronic states", "method": {"name": "r²SCAN+rVV10, with Löwdin's projections of the states", "program": "our DFT code", "known_error": "In our tests on 61 crystals, our DFT code and VASP agreed within 0.05 eV on a centre and 1 point on a share nine times in ten, but another choice of orbitals often changes a share by 10 to 60% of itself, and typically moves a centre by 0.1 eV, or by 0.3 for an early metal's d and 0.7 for a metal's p."}, "notes": ["Our DFT code projects the states on free atoms' orbitals, made orthogonal by Löwdin's method, and our own script averages over energy, so counts and shares are approximate.", "A shell's centre is the mean energy of the middle 80% of its filled states, over all its element's atoms, and its marks are the means around their 10% and 90% points. Its count includes its share of the bonds, so a formally empty shell has one too.", "Energies are from the valence-band top, and states are counted down to −12 eV, or −17 for K 3p, La 5d and Se 4p. A shell may have gaps between its marks, so its centre is a mean and needn't be a level. Weight in a distant band can pull a mark far out, and the centre too.", "The shares of the highest filled and the lowest empty state are means over any states that are degenerate with them. Those within 0.3 eV can differ, since a flatter band nearby can outweigh that state.", "The rest of the states lies in shells that aren't named, such as most elements' outer s, or in no orbital, as between the atoms. Most metals' empty p shells aren't projected on, so their neighbours' counts and shares take in part of that weight.", "The d shell of La is wide enough to take in part of the neighbours' states, so its weight in the filled states can be too high.", "The f shell of La is empty in the free atom, so its count is mixed in from other states, and its weight in the filled states depends much on the projection.", "r²SCAN puts the empty f levels of La too low, so their share of the lowest empty states can be too high.", "These states are calculated without spin–orbit coupling, which would split Se 4p.", "The remaining notes are on the crystal's structure and ground state.", "The gap in r²SCAN+rVV10 is typically 20 to 30% too narrow, by our tests."], "structure": {"origin_choice": 2, "cell": {"a": 6.412, "c": 8.3}, "sites": [["K", "2a", 0.25, 0.25, 0], ["La", "2b", 0.25, 0.25, 0.5], ["Se", "8m", 0.118, 0.882, 0.2787]], "relaxed_in": "r²SCAN+rVV10", "starting_structure": "a calculated one, made by putting other elements into a structure from the Materials Project or the Crystallography Open Database and relaxing it with the learned potential PET-OMat"}, "values": {"filled_shells": {"K 3p": {"electrons_per_atom": 6.0, "centre_eV": -13.8, "lower_mark_eV": -14.0, "upper_mark_eV": -13.7}, "La 5d": {"electrons_per_atom": 1.8, "centre_eV": null, "lower_mark_eV": null, "upper_mark_eV": -1.1}, "La 4f": {"electrons_per_atom": 0.2, "centre_eV": -1.68, "lower_mark_eV": -4.4, "upper_mark_eV": -0.5}, "Se 4p": {"electrons_per_atom": 4.5, "centre_eV": -2.73, "lower_mark_eV": -5.4, "upper_mark_eV": -1.0}}, "shares_within_0.3_eV_of_the_valence_band_top_percent": {"Se 4p": 84, "La 4f": 9, "La 5d": 6, "the rest": 1}, "shares_within_0.3_eV_of_the_conduction_band_bottom_percent": {"Se 4p": 57, "La 5d": 22, "La 4f": 7, "the rest": 15}, "shares_of_the_highest_filled_state_percent": {"Se 4p": 85, "La 4f": 10, "La 5d": 5, "the rest": 1}, "shares_of_the_lowest_empty_state_percent": {"Se 4p": 53, "La 5d": 25, "La 4f": 4, "the rest": 18}}, "ground_state": {"method": "r²SCAN+rVV10", "program": "our DFT code", "energy_above_hull_meV_per_atom": 5, "magnetic_order": "none"}, "notes_on_the_results": {"notes": ["Part of La 5d lies far down, among the s bands, which pull its lower mark down to −11.9 eV, and can pull its centre too, which comes out at −3.39 eV, so neither is given as a value.", "The highest energy at which K 3p holds most of the states is −13.61 eV, and the next band begins 1.80 eV above that."]}, "run_times": {"this_property": ["Our DFT code, r²SCAN+rVV10 single point with density of states (12 atoms, 48 k-points, 567-point k-mesh for the density of states): 30 s on 16 vCPUs (Intel Xeon)."]}}